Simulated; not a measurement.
{"formula": "Cu10Sn3", "space_group": "P6_3/m", "property": "orbital make-up of the electronic states", "method": {"name": "r²SCAN, with Löwdin's projections of the states", "program": "our DFT code", "known_error": "In our tests on 61 crystals, our DFT code and VASP agreed within 0.05 eV on a centre and 1 point on a share nine times in ten, but another choice of orbitals often changes a share by 10 to 60% of itself, and typically moves a centre by 0.1 eV, or by 0.3 for an early metal's d and 0.7 for a metal's p."}, "notes": ["Our DFT code projects the states on free atoms' orbitals, made orthogonal by Löwdin's method, and our own script averages over energy, so counts and shares are approximate.", "A shell's centre is the mean energy of the middle 80% of its filled states, over all its element's atoms, and its marks are the means around their 10% and 90% points. Its count includes its share of the bonds, so a formally empty shell has one too.", "Energies are from the Fermi level, and states are counted down to −12 eV, or −17 for Sn 5s and Sn 5p. A shell may have gaps between its marks, so its centre is a mean and needn't be a level. Weight in a distant band can pull a mark far out, and the centre too.", "Densities of states are of both spins, and are converged to about 5%, except beside narrow peaks and in dips. Those at the Fermi level are averaged over about 0.1 eV, so beside a steep edge they take in its tail.", "The rest of the states lies in shells that aren't named, such as most elements' outer s, or in no orbital, as between the atoms. Most metals' empty p shells aren't projected on, so their neighbours' counts and shares take in part of that weight.", "These states are calculated without spin–orbit coupling, which would split Sn 5p.", "The remaining notes are on the crystal's structure and ground state.", "A measured crystal that otherwise matches it is reported with a distortion to a lower symmetry, which the calculated one lacks.", "r²SCAN puts grey tin, the reference for Sn, about 0.1 eV per atom too far below white tin, the metal (against the real difference in Mehl et al., arXiv:2010.07168). So a metal's formation energy can be about 0.1 eV too high for each Sn atom, as our fit to measured intermetallics also finds, with a wide scatter. That changes its energy above the hull only where elemental Sn is a competing phase."], "values": {"filled_shells": {"Cu 3d": {"electrons_per_atom": 9.8, "centre_eV": -3.45, "lower_mark_eV": -4.7, "upper_mark_eV": -2.3}, "Sn 5s": {"electrons_per_atom": 1.5, "centre_eV": -8.34, "lower_mark_eV": -10.6, "upper_mark_eV": -2.1}, "Sn 5p": {"electrons_per_atom": 3.4, "centre_eV": -4.14, "lower_mark_eV": -7.1, "upper_mark_eV": -0.9}}, "states_at_the_fermi_level_per_eV_per_atom": 0.22, "mean_states_per_eV_per_atom_in_ranges_from_the_fermi_level": {"−1.5 to 0 eV": 0.32, "−0.3 to 0 eV": 0.22, "0 to 0.3 eV": 0.2, "0 to 1.5 eV": 0.22}, "shares_at_the_fermi_level_percent": {"Sn 5p": 37, "Cu 3d": 25, "Sn 5s": 6, "the rest": 32}, "states_at_the_fermi_level_per_eV_per_atom_of_its_element": {"Cu 3d": 0.069, "Sn 5s": 0.056, "Sn 5p": 0.35}}, "structure": {"cell": {"a": 7.275, "c": 7.866}, "sites": [["Cu", "2b", 0, 0, 0], ["Cu", "2c", "1/3", "2/3", 0.25], ["Cu", "4f", "1/3", "2/3", 0.5768], ["Cu", "12i", 0.0277, 0.3572, 0.0837], ["Sn", "6h", 0.3173, 0.2947, 0.25]], "relaxed_in": "r²SCAN", "starting_structure": "a calculated one from the Materials Project"}, "ground_state": {"method": "r²SCAN", "program": "our DFT code", "energy_above_hull_meV_per_atom": 31, "magnetic_order": "none"}, "notes_on_the_results": {"notes": ["Within 1.5 eV of the Fermi level the density of states, per eV and atom and averaged over about 0.1 eV, is highest (0.50) at −1.30 eV. Within 1.5 eV of the Fermi level it is lowest (0.17) at +1.25 eV."]}, "run_times": {"this_property": ["Our DFT code, r²SCAN single point with density of states (26 atoms, 180 k-points, 1,089-point k-mesh for the density of states): 76 s on 16 vCPUs (AMD EPYC)."]}}